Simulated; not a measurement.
{"formula": "MgZrIrPd", "space_group": "F-43m", "property": "Bader charges", "method": {"name": "r²SCAN, with Bader's analysis of the density", "program": "our DFT code", "known_error": "In our tests on over 100 crystals, our DFT code's and VASP's mean charges of an element differed by 0.01 e in the median, and by about 0.3 e at most, in perchlorates, where our DFT code's match a calculation with all the electrons."}, "notes": ["A Bader charge is not an oxidation state: in a salt it's usually smaller, and in an alloy it also counts how the atoms share the space.", "Our own script averages the atoms' charges, and gives any maximum of the density on a bond between two like atoms of a non-metal or metalloid to those atoms.", "Electrons between the atoms, as in an electride, count as an atom's unless the density has a maximum there.", "The values leave out spin–orbit coupling."], "structure": {"cell": {"a": 6.45}, "sites": [["Mg", "4a", 0, 0, 0], ["Zr", "4b", 0.5, 0.5, 0.5], ["Ir", "4c", 0.25, 0.25, 0.25], ["Pd", "4d", 0.75, 0.75, 0.75]], "relaxed_in": "r²SCAN", "starting_structure": "a calculated one from the Alexandria database"}, "values": {"mean_charges_e": {"Mg": 1.6, "Zr": 1.74, "Ir": -2.13, "Pd": -1.21}, "mean_basin_volumes_Å3": {"Mg": 5.3, "Zr": 12.8, "Ir": 27.3, "Pd": 21.6}}, "ground_state": {"method": "r²SCAN", "program": "our DFT code", "energy_above_hull_meV_per_atom": 67, "magnetic_order": "none"}, "run_times": {"this_property": ["Our DFT code, r²SCAN single point with Bader charges (4 atoms, 15×15×15 k-mesh): 19 s on 4 vCPUs (Intel Xeon)."]}}